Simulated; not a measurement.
{"formula": "C10H14", "space_group": "P2_1/c", "property": "relaxed structure and formation energy", "method": {"name": "r²SCAN+rVV10", "program": "dft", "known_error": "On molecular and organic crystals with hydrogen in our tests, none with a Hubbard U, it put 14 formation energies 0.1 eV per atom below their measured enthalpies, and made volumes 5% too small, on average. Its competing phases and elements may have used any of our builds. Put on one zero, their energies agreed within 0.13 meV per atom in nine of ten, but about one magnetic run in fifty ended in another state."}, "notes": ["The hull is built from a list of measured and predicted phases of these elements, in the same method. Most of those were relaxed by a learned potential and then loosely by DFT, which in a few left the potential's cell as it was.", "The formation energy leaves out zero-point energy, which matters with so much hydrogen.", "The cohesive energy is relative to free atoms, and not to free molecules.", "An organic compound can lie far above the hull and still keep, since its bonds change only over high barriers.", "The groups are judged by their atoms' distances, and leave out bonds to metals.", "A label such as C1 counts that element's sites, in the structure's order.", "The formation energy is relative to graphite and H₂ molecules.", "Our list of phases has no other structure of this formula, so none was compared.", "In a crystal of molecules, the gap in r²SCAN+rVV10 was typically 35 to 45% narrower than by G₀W₀ in our tests."], "structure": {"cell": {"a": 4.643, "b": 15.292, "c": 7.107, "beta": 125.48}, "sites": [["C", "4e", 0.0283, 0.1316, 0.1821], ["C", "4e", 0.0411, 0.5855, 0.1938], ["C", "4e", 0.1056, 0.5379, 0.068], ["C", "4e", 0.118, 0.6087, 0.5641], ["C", "4e", 0.2699, 0.2098, 0.2784], ["H", "4e", 0.0985, 0.0904, 0.9232], ["H", "4e", 0.1306, 0.2317, 0.676], ["H", "4e", 0.2479, 0.6657, 0.6756], ["H", "4e", 0.3294, 0.5542, 0.0627], ["H", "4e", 0.3065, 0.555, 0.6293], ["H", "4e", 0.373, 0.2228, 0.4576], ["H", "4e", 0.4927, 0.1988, 0.2673]], "relaxed_in": "r²SCAN+rVV10", "before_relaxation": {"source": "a measured one from the Crystallography Open Database", "space_group": "P2_1/c", "cell": {"a": 4.644, "b": 16.278, "c": 7.213, "beta": 123.68}, "sites": [["C", "4e", 0.013, 0.127, 0.1861], ["C", "4e", 0.0454, 0.5817, 0.1884], ["C", "4e", 0.104, 0.5361, 0.0627], ["C", "4e", 0.1458, 0.6081, 0.5565], ["C", "4e", 0.246, 0.2012, 0.2761], ["H", "4e", 0.036, 0.0991, 0.912], ["H", "4e", 0.111, 0.2496, 0.692], ["H", "4e", 0.278, 0.6556, 0.649], ["H", "4e", 0.299, 0.5488, 0.051], ["H", "4e", 0.301, 0.5601, 0.605], ["H", "4e", 0.351, 0.2104, 0.443], ["H", "4e", 0.439, 0.1957, 0.253]]}}, "values": {"formation_energy_eV_per_atom": 0.022, "energy_above_hull_meV_per_atom": 209, "cohesive_energy_eV_per_atom": 4.55, "band_gap_eV": 3.99, "gap_is_direct": false, "least_direct_gap_eV": 4.04, "density_g_per_cm3": 1.08, "volume_Å3_per_atom": 8.56, "magnetic_order": "none", "covalent_groups_of_non_metals_per_formula_unit": {"C10H14": 1}, "dimensions_of_bonding": 0, "is_polar": false, "nearest_neighbours_Å": {"C–H": 1.09, "C–C": 1.31}, "neighbours": {"C1": "3 C (1 at 1.31 and 2 at 1.51 Å)", "C2": "2 C at 1.31 and 1.32 Å (179° apart)", "C3": "1 H at 1.09 Å and 2 C at 1.32 and 1.46 Å (C–C–C 124°)", "C4 and C5": "3 H at 1.09 to 1.10 Å and 1 C at 1.51 Å", "H1, H2, H3, H4, H5, H6 and H7": "1 C at 1.09 to 1.10 Å"}, "lowest_mixture_of_other_formulas": [{"formula": "CH4", "space_group": "I-43m", "share_of_atoms": 0.729, "formation_energy_eV_per_atom": -0.258, "structure_is_from": "the Materials Project"}, {"formula": "C", "share_of_atoms": 0.271}], "energy_above_that_mixture_meV_per_atom": 209}, "measured": ["Measured at 178 K: a = 4.644 Å, b = 16.278 Å, c = 7.213 Å and β = 123.68° (Jones et al., Acta Crystallographica E, 2002; COD 2200839). The relaxed volume is 9.4% smaller. In the measured cell, the relaxed fractional coordinates put every atom but H within 0.18 Å of its measured place, and every H within 0.35 Å. A measured place of H is often rough, above all where it was found with X-rays, which hardly see H and put it too near the atom that it is bonded to.", "Measured: volume 9.45 Å³/atom (178 K, diffraction).", "Measured: volume 9.38 Å³/atom (220 K, diffraction)."], "notes_on_the_results": {"notes": ["DFT reaches this structure both by itself and after a learned potential has taken the relaxation's first steps. No distortion of lower symmetry was looked for, except any that an order of spins or orbitals brings, so the crystal may be unstable against one.", "Its volume ends 9% smaller and its cell's b ends 6% shorter than in the measured structure from which it began. The calculation leaves out thermal and zero-point expansion.", "The strongest bonds, judged by their lengths, form separate C₁₀H₁₄ groups, and the shortest contact between those is H–H at 2.27 Å. Between atoms other than H it is C–C at 3.45 Å.", "No moments survive from a start with parallel spins.", "The band gap is indirect, from the zone-boundary point k = (0.5, 0, 0) to Γ. The least direct gap lies at the zone-boundary point k = (0.5, 0, 0). Here k is in the reciprocal axes of the conventional cell."]}, "run_times": {"relaxation_and_ground_state": ["The learned potential PET-MAD, first guess at the structure, which DFT may not use (48 atoms): 42 s on 4 vCPUs (AMD EPYC).", "r²SCAN+rVV10 single point, 2 runs (48 atoms, 20 k-points, spin-polarised): 12 to 15 s each on 16 vCPUs (Intel Xeon).", "r²SCAN+rVV10 relaxation, 5 runs (48 atoms): from 4 s (24 k-points, 2 steps) to 25 s (20 k-points, 16 steps) on 16 vCPUs, summing to 55 s.", "r²SCAN+rVV10 single point with band energies, 2 runs (48 atoms, 24 k-points): 9 s (bands at 20 k-points) and 14 s (bands at 78 k-points) on 16 vCPUs (Intel Xeon).", "Together these used 31 vCPU-minutes."]}}